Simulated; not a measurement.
{"formula": "Ca5Al4", "space_group": "C2/m", "property": "plasma frequency and Fermi velocity", "method": {"name": "r²SCAN", "program": "The DFT code and BoltzTraP2 26.3.1", "known_error": "In our tests on 28 metals, its plasma frequencies missed the measured ones by 13% in the median and were mostly too high, most of all in the magnets Fe and FeSn, at 1.7 and 2.6 times the measured."}, "notes": ["BoltzTraP2 interpolated the bands from 4730 irreducible k-points. The sums over the Fermi surface are at 300 K, without spin–orbit coupling. The plasma frequency is Drude's, unscreened. All electrons are taken to have one mean free path λ, which isn't calculated. Correlations that make electrons heavier are left out."], "values": {"plasma_frequency_eV": 2.53, "rms_fermi_velocity_1e5_m_per_s": 3.38, "resistivity_times_mean_free_path_1e-16_ohm_m2": 28.4, "lowest_plasma_frequency_eV": 1.96, "highest_plasma_frequency_eV": 3.03, "resistivity_times_mean_free_path_along_best_axis_1e-16_ohm_m2": 20.9, "resistivity_times_mean_free_path_along_worst_axis_1e-16_ohm_m2": 44.6}, "structure": {"cell": {"a": 11.03, "b": 4.848, "c": 10.847, "beta": 114.16}, "sites": [["Ca", "2a", 0, 0, 0], ["Ca", "4i", 0.1039, 0, 0.3973], ["Ca", "4i", 0.2488, 0, 0.8275], ["Al", "4i", 0.3948, 0, 0.382], ["Al", "4i", 0.4425, 0, 0.167]], "relaxed_in": "r²SCAN", "starting_structure": "a calculated one from the Alexandria database"}, "ground_state": {"method": "r²SCAN", "program": "dft", "energy_above_hull_meV_per_atom": 56, "magnetic_order": "none"}, "notes_on_the_results": {"notes": ["The plasma frequency is 3.03 eV along b, 2.47 at 7° from the normal to the ab plane and 1.96 at 7° from a, with a root mean square of 2.53. On their own k-mesh, these sums have 0.63 states per eV and atom at the Fermi level.", "The resistivity times λ is 20.9 × 10⁻¹⁶ Ω m² along b, 28.3 at 2° from the normal to the ab plane and 44.6 at 2° from a, with a harmonic mean of 28.4."]}, "run_times": {"this_property": ["r²SCAN single point with band energies, 10 runs (9 atoms, 192 k-points): from 8 s (bands at 82 k-points) to 38 s (bands at 2,365 k-points) on 16 vCPUs (AMD EPYC), summing to 3.3 min.", "BoltzTraP2, band interpolation and Boltzmann transport, 4 runs (9 atoms): from 3 s (5 bands, 82 irreducible k-points) to 11 s (6 bands, 1,639 irreducible k-points) on 4 vCPUs (AMD EPYC), summing to 22 s.", "BoltzTraP2, band interpolation and Boltzmann transport (9 atoms, 6 bands, 4,730 irreducible k-points): 48 s on 32 vCPUs (Intel Xeon).", "Together these used 80 vCPU-minutes."]}}